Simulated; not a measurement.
{"material": "amorphous Hf₈₉Al₁₁ oxide", "family": "amorphous high-κ oxides", "design": {"base": "Hf", "second": "Al", "second_percent": 11, "third": null, "third_percent": 0, "fourth": null, "fourth_percent": 0, "nitrogen": 0}, "nominal_atomic_percent": {"Al": 3.74, "Hf": 30.22, "O": 66.04}, "method": "One cell of this glass, which learned potentials quenched from the melt and DFT then relaxed. One cell's values scatter about the glass's. Springs kept the hot anions from pairing. So fast a quench leaves more disorder than a real glass has, and the composition may really crystallise or unmix. VASP then calculated the cells in r²SCAN+rVV10 at one k-point, without spin. A cell counts as relaxed if no force is over 0.15 eV/Å. A learned potential proposes how the ions follow a strain or a field, and directions in which it slides are pinned. That can leave one cell's modulus a fifth too high. The moduli are Voigt's averages, an upper bound. Neighbours are counted within 1.32 times the cation's usual distance to its three nearest anions, and their means are over the cations. The mean bond length averages each kind of bond's median. The formation energy is from the elements' crystals and molecules, whose runs had their own cutoff and k-meshes, with no correction. The electrons' responses are plain r²SCAN's. The spectrum is of independent electrons on a finer mesh, with the empty bands raised by HSE06's shift. Tauc's line is fitted where α is 30,000 to 200,000 per cm, and no gap is given where it ends well below the cells' lowest transitions. The index is at 633 nm, from ε∞ in a finite field, with that spectrum's dispersion.", "check_against_measurements": {"summary": "Against measurements on dense films and bulk glasses of oxides and oxynitrides, this method's mean error, and its root-mean-square error in a change, were: density 1% low and 5% (45 cases); Young's modulus 18% low and 21% (29 cases); index 1% high and 3% (34 cases); dielectric constant κ 3% low and 37% (76 cases); Tauc gap 13% low and 23% (31 cases, and 1 with no value). Over amorphous materials of all sorts, they were 1% high and 2% for 50 bond lengths, and 1% high and 13% for 53 coordination numbers. No formation energy or thermal conductivity was compared.", "properties": {"density": {"bar": "met", "least_change_taken_as_resolved": "12%"}, "Young's modulus": {"bar": "missed, with an error in a change of 21% (23% among films), against a bar of 11% and 64% for predicting no change", "least_change_taken_as_resolved": "26%"}, "refractive index": {"bar": "missed, with an error in a change of 4.1% among films, against a bar of 3.5% and 19% for predicting no change", "least_change_taken_as_resolved": "7%"}, "dielectric constant κ": {"bar": "missed, with an error in a change of 37% (45% among films), against a bar of 15% and 90% for predicting no change", "least_change_taken_as_resolved": "57%"}, "Tauc gap": {"bar": "missed, with an error in a change of 23%, against a bar of 9% and 39% for predicting no change", "least_change_taken_as_resolved": "26%"}, "mean bond length": {"bar": "missed, with an error in a change of 2.7% among films, against a bar of 2% and 22% for predicting no change", "least_change_taken_as_resolved": "4%"}, "mean coordination number": {"bar": "missed, with an error in a change of 13% (15% among films), against a bar of 10% and 69% for predicting no change", "least_change_taken_as_resolved": "17%"}}}, "atoms_in_the_cell": {"Al": 4, "Hf": 30, "O": 66}, "density_g_per_cm3": 8.813, "youngs_modulus_gpa": 142.17, "mean_coordination": 6.176, "mean_bond_length_angstrom": 2.086, "formation_energy_ev_per_atom": -3.678, "static_dielectric_constant": 16.578, "refractive_index": 2.043, "tauc_gap_ev": 5.541, "bulk_modulus_gpa": 116.357, "shear_modulus_gpa": 54.834, "electronic_dielectric_constant": 4.061, "hse06_gap_between_levels_at_gamma_ev": 5.451, "failures": [], "structure_from_the_learned_potential": {"cubic_cell_side_angstrom": 10.743, "positions_angstrom": {"Al": [[7.849, 7.656, 3.778], [2.547, 2.812, 0.567], [0.17, 4.319, 4.653], [4.174, 5.398, 0.102]], "Hf": [[10.079, 7.481, 9.294], [4.493, 7.245, 2.811], [3.669, 1.159, 8.548], [8.806, 10.735, 6.824], [9.429, 5.297, 1.663], [9.811, 7.238, 6.156], [3.737, 10.452, 1.209], [6.937, 0.168, 3.029], [4.496, 7.001, 8.167], [1.023, 10.279, 4.229], [0.48, 2.332, 6.976], [8.172, 2.954, 4.416], [7.369, 6.153, 9.293], [9.118, 8.967, 1.446], [1.755, 7.327, 0.474], [5.544, 1.542, 5.631], [1.305, 7.17, 3.648], [5.29, 3.765, 2.94], [6.062, 1.868, 0.217], [9.133, 2.767, 9.514], [10.158, 1.888, 1.73], [4.274, 9.22, 5.717], [1.329, 9.293, 7.173], [2.267, 2.262, 3.405], [1.67, 4.668, 8.626], [0.76, 10.516, 10.224], [6.275, 5.803, 5.409], [6.81, 9.661, 9.829], [5.692, 3.888, 8.052], [3.129, 3.943, 5.788]], "O": [[10.605, 3.837, 8.561], [10.712, 6.064, 4.701], [1.931, 2.19, 5.54], [9.283, 3.457, 0.713], [10.24, 10.639, 1.255], [2.721, 1.168, 10.68], [5.41, 0.749, 1.792], [4.704, 0.135, 7.011], [0.706, 8.411, 5.326], [8.542, 7.046, 2.278], [9.882, 3.229, 5.654], [3.418, 6.846, 10.08], [3.235, 7.942, 4.28], [2.143, 2.649, 8.315], [4.719, 8.783, 1.675], [3.695, 2.891, 1.915], [2.306, 9.322, 0.273], [6.342, 2.105, 3.782], [2.814, 4.296, 10.424], [9.544, 1.56, 7.901], [4.861, 5.525, 1.727], [4.497, 5.143, 4.591], [2.499, 10.159, 5.597], [6.278, 5.771, 7.462], [6.56, 3.512, 6.138], [8.235, 9.329, 3.396], [0.377, 6.205, 1.854], [8.161, 6.572, 5.147], [7.423, 10.073, 1.123], [4.103, 2.593, 4.434], [3.664, 5.111, 7.595], [0.509, 8.791, 2.878], [8.959, 8.955, 5.997], [2.64, 0.215, 2.892], [4.997, 10.735, 10.031], [8.498, 1.504, 2.912], [8.731, 6.766, 7.927], [0.132, 0.203, 6.162], [1.99, 0.01, 8.474], [1.209, 2.832, 1.687], [6.155, 7.327, 3.885], [8.96, 5.908, 10.489], [0.029, 8.418, 0.228], [5.457, 5.311, 9.674], [8.35, 8.346, 10.281], [4.37, 2.614, 7.012], [7.056, 4.57, 3.815], [1.861, 4.248, 4.046], [5.218, 7.532, 6.276], [7.459, 10.177, 8.12], [0.521, 7.387, 7.607], [2.652, 6.758, 2.132], [7.704, 1.341, 10.092], [1.303, 4.484, 6.563], [0.382, 1.317, 3.546], [6.02, 7.852, 9.221], [7.674, 1.12, 5.61], [10.52, 9.539, 8.685], [0.848, 6.17, 9.811], [9.732, 3.929, 3.256], [3.183, 8.411, 7.499], [10.695, 1.614, 10.366], [4.918, 2.596, 9.485], [6.408, 3.403, 1.316], [5.523, 10.404, 4.541], [7.546, 3.996, 8.94]]}}, "structure_relaxed_by_dft": {"cubic_cell_side_angstrom": 10.709, "positions_angstrom": {"Al": [[7.851, 7.678, 3.812], [2.537, 2.81, 0.549], [0.197, 4.281, 4.693], [4.146, 5.386, 0.103]], "Hf": [[10.042, 7.448, 9.28], [4.49, 7.203, 2.817], [3.649, 1.165, 8.513], [8.78, 10.679, 6.791], [9.373, 5.277, 1.696], [9.791, 7.182, 6.155], [3.728, 10.409, 1.191], [6.907, 0.176, 3.021], [4.482, 6.982, 8.151], [1.022, 10.229, 4.19], [0.487, 2.276, 6.97], [8.16, 2.937, 4.407], [7.333, 6.136, 9.273], [9.09, 8.939, 1.446], [1.743, 7.307, 0.495], [5.523, 1.544, 5.606], [1.309, 7.103, 3.65], [5.29, 3.758, 2.921], [6.037, 1.866, 0.211], [9.103, 2.761, 9.48], [10.128, 1.89, 1.726], [4.264, 9.198, 5.704], [1.327, 9.255, 7.135], [2.27, 2.254, 3.382], [1.645, 4.682, 8.577], [0.747, 10.486, 10.18], [6.264, 5.808, 5.391], [6.792, 9.642, 9.81], [5.669, 3.876, 8.024], [3.119, 3.946, 5.757]], "O": [[10.557, 3.828, 8.512], [10.665, 6.02, 4.698], [1.927, 2.187, 5.506], [9.251, 3.451, 0.713], [10.209, 10.61, 1.243], [2.707, 1.166, 10.629], [5.375, 0.764, 1.789], [4.683, 0.142, 6.996], [0.698, 8.365, 5.305], [8.521, 7.044, 2.306], [9.851, 3.182, 5.658], [3.396, 6.832, 10.051], [3.225, 7.902, 4.279], [2.133, 2.669, 8.273], [4.709, 8.749, 1.678], [3.698, 2.893, 1.885], [2.301, 9.294, 0.24], [6.326, 2.104, 3.764], [2.794, 4.291, 10.374], [9.514, 1.52, 7.894], [4.87, 5.511, 1.711], [4.494, 5.149, 4.55], [2.489, 10.125, 5.567], [6.247, 5.756, 7.438], [6.548, 3.482, 6.123], [8.239, 9.337, 3.395], [0.364, 6.174, 1.866], [8.14, 6.538, 5.147], [7.389, 10.048, 1.13], [4.101, 2.604, 4.41], [3.624, 5.11, 7.556], [0.529, 8.732, 2.844], [8.923, 8.893, 5.958], [2.64, 0.206, 2.875], [4.97, 10.707, 10.001], [8.473, 1.504, 2.898], [8.703, 6.72, 7.91], [0.126, 0.186, 6.126], [1.945, 0.055, 8.407], [1.216, 2.824, 1.679], [6.152, 7.345, 3.892], [8.91, 5.902, 10.491], [0.026, 8.397, 0.232], [5.414, 5.302, 9.627], [8.329, 8.336, 10.247], [4.345, 2.612, 6.981], [7.05, 4.565, 3.794], [1.871, 4.251, 4.018], [5.208, 7.515, 6.266], [7.421, 10.136, 8.078], [0.54, 7.336, 7.599], [2.656, 6.711, 2.128], [7.679, 1.318, 10.053], [1.27, 4.469, 6.502], [0.386, 1.308, 3.532], [5.999, 7.831, 9.216], [7.648, 1.099, 5.581], [10.476, 9.499, 8.643], [0.83, 6.138, 9.81], [9.728, 3.898, 3.265], [3.176, 8.402, 7.48], [10.666, 1.624, 10.328], [4.89, 2.597, 9.451], [6.418, 3.396, 1.304], [5.489, 10.377, 4.519], [7.511, 3.983, 8.925]]}}, "run_times": ["melt and quench on the learned potential PET-MAD-S 1.6, 6 runs (98 to 103 atoms): 3,979 to 9,677 s each on 4 vCPUs (AMD EPYC, Intel Xeon).", "r²SCAN+rVV10 relaxation in VASP, 6 runs (98 to 103 atoms): 263 to 471 s each on 16 vCPUs (AMD EPYC, Intel Xeon).", "r²SCAN response to a field in VASP, 4 runs (100 to 103 atoms): 785 to 1,707 s each on 16 vCPUs (AMD EPYC, Intel Xeon).", "r²SCAN+rVV10 force constants in VASP, 4 runs (100 to 103 atoms): 533 to 1,133 s each on 16 vCPUs (AMD EPYC, Intel Xeon).", "r²SCAN+rVV10 elastic constants in VASP, 6 runs (98 to 103 atoms): 902 to 1,837 s each on 16 vCPUs (AMD EPYC, Intel Xeon).", "HSE06 levels in VASP, 4 runs (100 to 103 atoms): 156 to 307 s each on 16 vCPUs (AMD EPYC, Intel Xeon).", "r²SCAN optical spectrum in VASP, 4 runs (100 to 103 atoms): 487 to 559 s each on 16 vCPUs (AMD EPYC, Intel Xeon)."]}